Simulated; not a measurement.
{"formula": "CsRbNpS3", "space_group": "C2/c", "property": "band gap", "method": {"name": "HSE06, without phonons or spin–orbit coupling", "program": "dft", "known_error": "We have no test on such magnets, and in our tests on four magnetic dioxides of actinides HSE06 missed the measured gap by 0.3 eV on average."}, "notes": ["The least direct gap is taken within one spin.", "HSE06's band edges were sought on its k-mesh, at points where the ground state's bands lie at or near their edges, and where its own levels pointed to a narrower gap. So a place that symmetry doesn't fix is usually taken from those bands, and is only rough.", "Spin–orbit coupling, which is left out, splits a partly filled f shell, and may change this gap markedly.", "Coordinates of k are in the reciprocal axes of the conventional cell.", "The remaining notes are on the crystal's structure and ground state.", "A partly filled 5f shell has several states in r²SCAN, and a calculation can end in one that is up to 0.1 eV per atom above the lowest, with another gap and another ranking of the magnetic orders.", "The ground state's moments on neptunium are the spins alone, without the orbital moments that spin–orbit coupling brings. The real moments on neptunium, and their order, may be quite different, or they may vanish.", "r²SCAN puts the filled 5f levels of neptunium too high and the empty ones too low, so the real gap may be much wider than r²SCAN's.", "r²SCAN+rVV10 can choose the wrong magnetic order, or give one to a crystal that really has none."], "caution": "The crystal's structure or ground state is in some doubt; see the notes after the results.", "structure": {"cell": {"a": 7.63, "b": 15.776, "c": 7.261, "beta": 103.45}, "sites": [["Cs", "4e", 0, 0.2499, 0.25], ["Rb", "4e", 0, 0.5871, 0.25], ["Np", "4e", 0, 0.947, 0.25], ["S", "4e", 0, 0.787, 0.25], ["S", "8f", 0.2132, 0.0452, 0.5068]], "relaxed_in": "r²SCAN+rVV10", "starting_structure": "a calculated one from the Alexandria database"}, "values": {"band_gap_eV": 2.18, "gap_type": "indirect", "valence_top_at": "near k = (0.58, 0, −0.37)", "conduction_bottom_at": "zone-boundary point k = (0, 1, 0)", "least_direct_gap_eV": 2.23, "least_direct_gap_at": "near k = (0.61, 0, −0.29)", "band_gap_with_spin_orbit_eV": null}, "ground_state": {"method": "r²SCAN+rVV10", "program": "dft", "energy_above_hull_meV_per_atom": 96, "band_gap_eV": 0.86, "band_gap_with_spin_orbit_eV": 0.8, "magnetic_order": "ferromagnetic", "kind_of_order_is_decided_in_this_method": false}, "notes_on_the_results": {"notes": ["Both edges belong to the majority spin.", "HSE06 with spin–orbit coupling isn't set up here for magnets. The change that the coupling makes in r²SCAN+rVV10 would leave a gap of 2.12 eV, but what it does to this partly filled shell there needn't hold in HSE06.", "The remaining notes are on the crystal's structure and ground state.", "The magnetic order is undecided, since the lowest states are too close to rank with confidence."]}, "run_times": {"this_property": ["HSE06 single point with band energies (12 atoms, 3×3×3 k-mesh, bands at 8 k-points, spin-polarised): 9.1 min on 16 vCPUs (Intel Xeon).", "HSE06 single point with band energies (12 atoms, 3×3×3 k-mesh, bands at 8 k-points, spin-polarised): 5.9 min on 32 vCPUs (Intel Xeon).", "PBEsol+U single point, 2 runs (12 atoms, 6 k-points, spin-polarised): 16 to 60 s each on 4 vCPUs (Intel Xeon).", "PBEsol+U search for the lowest filling of the orbitals (12 atoms, 6 k-points, spin-polarised, light settings): 87 s on 4 vCPUs (Intel Xeon).", "Together these used 5.8 vCPU-hours."]}}